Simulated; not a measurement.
{"formula": "Ba2Mg3In5", "space_group": "Ibam", "property": "Bader charges", "method": {"name": "r²SCAN, with Bader's analysis of the density", "program": "our DFT code", "known_error": "In our tests on over 100 crystals, our DFT code's and VASP's mean charges of an element differed by 0.01 e in the median, and by about 0.3 e at most, in perchlorates, where our DFT code's match a calculation with all the electrons."}, "notes": ["Sites are numbered by element in the order of the structure's list, and are given only where an element's atoms differ by 0.05 e or more.", "A Bader charge is not an oxidation state: in a salt it's usually smaller, and in an alloy it also counts how the atoms share the space.", "Our own script averages the atoms' charges, and gives any maximum of the density on a bond between two like atoms of a non-metal or metalloid to those atoms.", "Electrons between the atoms, as in an electride, count as an atom's unless the density has a maximum there."], "structure": {"cell": {"a": 12.427, "b": 13.809, "c": 6.919}, "sites": [["Ba", "8j", 0.2436, 0.3733, 0], ["Mg", "4a", 0, 0, 0.25], ["Mg", "8j", 0.1274, 0.626, 0], ["In", "4b", 0.5, 0, 0.25], ["In", "8g", 0, 0.2398, 0.25], ["In", "8j", 0.1417, 0.1218, 0]], "relaxed_in": "r²SCAN", "starting_structure": "a calculated one from the Alexandria database"}, "values": {"mean_charges_e": {"Ba": 1.21, "Mg": 1.29, "In": -1.26}, "charges_of_unlike_sites_e": {"Mg1": 1.34, "Mg2": 1.26, "In1": -1.48, "In2": -0.86, "In3": -1.53}, "mean_basin_volumes_Å3": {"Ba": 30.6, "Mg": 10.3, "In": 41.0}}, "ground_state": {"method": "r²SCAN", "program": "our DFT code", "energy_above_hull_meV_per_atom": 35, "magnetic_order": "none"}, "notes_on_the_results": {"notes": ["The remaining notes are on the crystal's structure and ground state.", "The crystal lies 35 meV per atom above another structure of this formula, one built by analogy with a form of Sr₂Mg₃In₅, in space group P-4m2."]}, "run_times": {"this_property": ["Our DFT code, r²SCAN single point with Bader charges (20 atoms, 144 k-points): 40 s on 16 vCPUs (Intel Xeon)."]}}